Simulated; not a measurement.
{"formula": "CaNpTiO6", "space_group": "P-31c", "property": "effective masses", "method": {"name": "r²SCAN without spin–orbit coupling or phonons, as the bare bands' conductivity masses, averaged over each edge's carriers at 300 K", "program": "The DFT code and BoltzTraP2 26.3.1"}, "notes": ["A carrier's mass is the harmonic mean over directions.", "The distance to the next band is the least at one k-point, among the states within 0.1 eV of the edge.", "A density-of-states mass is that of one band with both spins which would hold as many carriers.", "The moments are held in their order, which a real crystal may have lost at 300 K. Another order, even of nearly the same energy, can halve or double a heavy mass.", "Values are capped at 50 mₑ. A heavier mass is only rough, and the interpolation's noise can make it far too light.", "In reality an actinide's 5f bands are much changed by spin–orbit coupling and by correlation, which are left out, so the figures for any edge that is made of them are only a rough guide.", "Coordinates of k are in the reciprocal axes of the conventional cell.", "The remaining notes are on the crystal's structure and ground state.", "A partly filled 5f shell has several states in r²SCAN, and a calculation can end in one that is up to 0.1 eV per atom above the lowest, with another gap and another ranking of the magnetic orders.", "The ground state's moments on neptunium are the spins alone, without the orbital moments that spin–orbit coupling brings. The real moments on neptunium, and their order, may be quite different, or they may vanish.", "r²SCAN puts the filled 5f levels of neptunium too high and the empty ones too low, so the real gap may be much wider than r²SCAN's, as it was by 1.5 to 2 eV in our tests of three dioxides.", "With spin–orbit coupling a gap in r²SCAN is usually too narrow, so it needn't be nearer the real one than the gap without.", "r²SCAN can choose the wrong magnetic order, or give one to a crystal that really has none."], "caution": "Some of these results are doubtful; see the notes after them.", "values": {"electron_mass_mₑ": 13, "electron_masses_by_direction_mₑ": {"in the ab plane": 9.3, "along c": "over 50"}, "electron_density_of_states_mass_mₑ": 19, "effective_density_of_conduction_states_at_300_K_per_cm3": 2.1e+21, "conduction_bottom_at": "near k = (0.33, 0, 0)", "distance_to_the_next_conduction_band_of_its_spin_eV": 0.0, "distance_to_the_conduction_bottom_of_the_other_spin_eV": 0.1, "hole_mass_mₑ": "over 50", "hole_masses_by_direction_mₑ": {"in the ab plane": "over 50", "along c": 39}, "hole_density_of_states_mass_mₑ": 29, "effective_density_of_valence_states_at_300_K_per_cm3": 3.9e+21, "valence_top_at": "M", "distance_to_the_next_valence_band_of_its_spin_eV": 0.0, "distance_to_the_valence_top_of_the_other_spin_eV": 0.7}, "structure": {"cell": {"a": 5.376, "c": 9.767}, "sites": [["Ca", "2b", 0, 0, 0], ["Np", "2c", "1/3", "2/3", 0.25], ["Ti", "2d", "2/3", "1/3", 0.25], ["O", "12i", 0.0125, 0.3712, 0.6419]], "relaxed_in": "r²SCAN", "starting_structure": "a calculated one from the Alexandria database"}, "ground_state": {"method": "r²SCAN", "program": "dft", "energy_above_hull_meV_per_atom": 34, "magnetic_order": "ferromagnetic", "kind_of_order_is_decided_in_this_method": false}, "notes_on_the_results": {"notes": ["Electrons, whose edge lies at a point near k = (0.33, 0, 0): 9.33 mₑ in the ab plane and 65 along c, with a harmonic mean of 13.0. Their density-of-states mass, that of one band with both spins which would hold as many carriers as all their valleys do, is 19.2 mₑ. At the edge's own wavevector, the next band of its spin lies 0.04 eV higher. Among the states within 0.1 eV of the edge, that vertical distance falls to zero. The other spin's edge lies about 0.10 eV higher.", "The valence band comes within 0.02 eV of its top at a point near k = (0.33, 0, 0) too.", "Holes, whose edge lies at M: 110 mₑ in the ab plane and 39.3 along c, with a harmonic mean of 68. Their band comes within 0.02 eV of that edge at a point near k = (0.33, 0, 0), where the gap counts as direct. Their density-of-states mass, that of one band with both spins which would hold as many carriers as all their valleys do, is 28.8 mₑ. At the edge's own wavevector, the next band of its spin lies 0.02 eV lower. Among the states within 0.1 eV of the edge, that vertical distance falls to zero. The other spin's edge lies about 0.70 eV lower.", "HSE06 puts the conduction bottom at M, so the electrons' masses may differ from these.", "HSE06 puts the valence top at Γ, so the holes' masses may differ from these.", "The gap of these bands, 1.94 eV, is well under HSE06's, 3.60, so their edges may be other states than the real ones, or have other shapes.", "The remaining notes are on the crystal's structure and ground state.", "The magnetic order is undecided, since the lowest states are too close to rank with confidence."], "on_the_method": {"known_error": "We have no test on magnets or on bands as narrow as its electrons' and holes', whose masses depend strongly on the functional, and whose real carriers often hop as small polarons."}}, "run_times": {"this_property": ["r²SCAN single point with band energies, 5 runs (18 atoms, 196 k-points, spin-polarised): from 18 s (bands at 2 k-points) to 71 s (bands at 320 k-points) on 16 vCPUs, summing to 3.2 min.", "BoltzTraP2, band interpolation and Boltzmann transport (18 atoms, 18 bands, 113 irreducible k-points): 5 s on 4 vCPUs (AMD EPYC).", "Together these used 52 vCPU-minutes."]}}